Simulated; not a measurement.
{"formula": "Nb13Au3", "space_group": "Pmmm", "property": "electric field gradients and quadrupole couplings", "method": {"name": "r²SCAN", "program": "dft", "known_error": "These runs use's own PAW data, which differ from the ground state's."}, "notes": ["The gradients are for atoms at rest. Vzz is the tensor's principal value of largest size. A coupling is the size of eQVzz/h, for the isotope's tabulated quadrupole moment Q (Stone, IAEA, INDC(NDS)-0833, 2021). A site's number counts its element's sites in the structure's order.", "Spin–orbit coupling is left out, which can move the gradients at and beside Au. In our tests it moved some heavy elements' by next to nothing, and Bi's in Bi₂Se₃ by over half."], "caution": "Some of these results are doubtful; see the notes after them.", "values": {"sites": {"Nb1": {"Vzz_1e21_V_per_m2": 1.24, "asymmetry": 0.51, "isotope": "93Nb", "quadrupole_coupling_size_MHz": 9.59, "highest_NQR_line_MHz": 1.56}, "Nb2": {"Vzz_1e21_V_per_m2": 10.9, "asymmetry": 0.35, "isotope": "93Nb", "quadrupole_coupling_size_MHz": 84.1, "highest_NQR_line_MHz": 13.9}, "Nb3": {"Vzz_1e21_V_per_m2": 5.39, "asymmetry": 0.12, "isotope": "93Nb", "quadrupole_coupling_size_MHz": 41.7, "highest_NQR_line_MHz": 6.95}, "Nb4": {"Vzz_1e21_V_per_m2": 8.99, "asymmetry": 0.65, "isotope": "93Nb", "quadrupole_coupling_size_MHz": 69.6, "highest_NQR_line_MHz": 11.2}, "Nb5": {"Vzz_1e21_V_per_m2": 9.49, "asymmetry": 0.06, "isotope": "93Nb", "quadrupole_coupling_size_MHz": 73.4, "highest_NQR_line_MHz": 12.2}, "Nb6": {"Vzz_1e21_V_per_m2": 8.64, "asymmetry": 0.41, "isotope": "93Nb", "quadrupole_coupling_size_MHz": 66.9, "highest_NQR_line_MHz": 11.0}, "Au1": {"Vzz_1e21_V_per_m2": -2.23, "asymmetry": 0.33, "Vzz_axis": "along c", "isotope": "197Au", "quadrupole_coupling_size_MHz": 29.5, "highest_NQR_line_MHz": 15.0}, "Au2": {"Vzz_1e21_V_per_m2": -0.97, "asymmetry": 0.6, "Vzz_axis": "along c", "isotope": "197Au", "quadrupole_coupling_size_MHz": 12.8, "highest_NQR_line_MHz": 6.77}}}, "structure": {"cell": {"a": 5.236, "b": 5.236, "c": 10.455}, "sites": [["Nb", "1a", 0, 0, 0], ["Nb", "2k", 0.2454, 0.5, 0], ["Nb", "2l", 0.2502, 0.5, 0.5], ["Nb", "2s", 0.5, 0, 0.127], ["Nb", "2s", 0.5, 0, 0.378], ["Nb", "4u", 0, 0.2475, 0.2495], ["Au", "1c", 0, 0, 0.5], ["Au", "2t", 0.5, 0.5, 0.2504]], "relaxed_in": "r²SCAN", "starting_structure": "a guess, made by putting other elements into another crystal's structure, and relaxing or resizing it with learned potentials"}, "ground_state": {"method": "r²SCAN", "program": "dft", "energy_above_hull_meV_per_atom": 0, "magnetic_order": "none"}, "notes_on_the_results": {"notes": ["At Au2, a coarser mesh of k-points changes the gradient by 6%.", "By Löwdin's projections in the DFT code, Au1's d orbitals hold 9.40 electrons, and dxy + dx²−y² − (dxz + dyz)/2 − dz² is −0.01, with z along the axis of Vzz; Au2's d orbitals hold 9.40 electrons, and dxy + dx²−y² − (dxz + dyz)/2 − dz² is 0.00, with z along the axis of Vzz. These counts move charge from anions to cations, so they compare only between sites with like neighbours, and to about 0.03 electron. A positive imbalance makes Vzz more positive, but uneven p orbitals, which aren't counted, often outweigh it.", "The gradient at Au1 and Au2 is less sure than the known error says. Those of linear gold(I) were 11 to 38% too small, and those of square-planar gold(III) up to 1.9 mm/s off, most of all where the measured one is near zero.", "At Nb1, Nb2, Nb3, Nb4, Nb5 and Nb6, a coarser mesh of k-points may change the gradient by up to a quarter, or by 0.04 × 10²¹ V/m² where it is small."]}, "run_times": {"this_property": ["r²SCAN single point with electric field gradients (16 atoms, 648 k-points): 3.5 min on 4 vCPUs (Intel Xeon).", "r²SCAN single point with electric field gradients on a coarser k-mesh as a check (16 atoms, 294 k-points): 99 s on 4 vCPUs (Intel Xeon).", "r²SCAN single point (16 atoms, 294 k-points): 28 s on 16 vCPUs (Intel Xeon).", "Together these used 28 vCPU-minutes."]}}